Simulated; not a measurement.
{"formula": "La8Ir5Pd", "space_group": "I-4", "property": "surface energy and work function", "of": {"face": "(1 0 0)", "terminations": ["IrPd, with 2 La at 0.52 Å beneath it as cut", "2 La, with Ir at 0.65 Å beneath it as cut"]}, "method": {"name": "r²SCAN on a slab", "program": "dft", "known_error": "In our r²SCAN tests, work functions were 0.2 eV too low on average and up to 0.7 (37 faces of 16 crystals), and five elements' mean surface energies within 21% of measurement; compounds' are untested."}, "notes": ["The surface stress is rough: in our test on one face of a metal, it went from 0.8 to 1.9 N/m with the mesh and the thickness.", "The slab's two sides differ, so its energy and stress are their means, and any pair of numbers is in the order of the terminations.", "The slab is bare and stoichiometric. A learned potential (PET-OMat) chose its cut and starting positions, from which r²SCAN relaxed it, with its middle held. A reconstruction may have been missed, and no other thickness was tried.", "The values leave out spin–orbit coupling."], "caution": "Some of these results are doubtful; see the notes after them.", "values": {"mean_surface_energy_J_per_m2": 0.97, "work_function_eV": [2.62, 2.54], "mean_tensile_surface_stress_averaged_over_directions_N_per_m": 1.0, "outer_atoms_move_out_from_slab_middle_A": [{"Ir": -1.53, "Pd": -0.22}, {"La": -0.08}]}, "structure": {"cell": {"a": 9.062, "c": 8.955}, "sites": [["La", "8g", 0.0568, 0.3033, 0.9281], ["La", "8g", 0.0588, 0.1871, 0.3213], ["Ir", "2a", 0, 0, 0], ["Ir", "8g", 0.1296, 0.2478, 0.623], ["Pd", "2c", 0, 0.5, 0.25]], "relaxed_in": "r²SCAN", "starting_structure": "a calculated one from the Alexandria database", "slab": {"atoms": 42, "thickness_A": 13.6, "surface_cell": {"a": 8.96, "b": 9.06, "gamma": 90.0}}}, "ground_state": {"method": "r²SCAN", "program": "dft", "energy_above_hull_meV_per_atom": 0, "magnetic_order": "none"}, "notes_on_the_results": {"notes": ["Relaxing forms new Ir–Ir bonds of 2.68 Å.", "It moves Ir atoms by up to 2.2 Å, so the values are of a face that has rearranged, and may no longer end as it was cut.", "The cut breaks 14.8 La–Ir (2.87 to 3.48 Å), 9.9 La–La (3.55 to 3.97 Å) and 4.9 La–Pd (2.95 to 3.43 Å) bonds per nm², for the two new faces together.", "Another cut of this face, which the learned potential puts about as low or lower, wasn't calculated to the end or failed a check."]}, "run_times": {"this_property": ["The learned potential PET-OMat, first guess at the structure, which DFT may not use (14 atoms): 7 s on 4 vCPUs (AMD EPYC).", "The learned potential PET-OMat, screening and relaxations of candidate slabs, 4 runs (at most 112 atoms): from 67 s (1 face) to 5.6 min (13 faces) on 16 vCPUs (AMD EPYC), summing to 10 min.", "r²SCAN relaxation in a fixed cell, 6 runs (cell with vacuum): from 2.5 min (42 atoms, 20 k-points, 8 steps) to 15 min (56 atoms, 15 k-points, 7 steps) on 16 vCPUs, summing to 36 min.", "r²SCAN single point, 11 runs: from 2.3 min to 6.2 min (both of those: 28 atoms, 308 k-points) on 16 vCPUs, summing to 42 min.", "Together these used 24 vCPU-hours.", "These runs were for 6 cuts of its faces together."]}}